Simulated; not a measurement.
{"formula": "Pd4Cu7Au", "space_group": "P-3m1", "property": "plasma frequency and Fermi velocity", "method": {"name": "r²SCAN", "program": "The DFT code and BoltzTraP2 26.3.1", "known_error": "In our tests on 28 metals, its plasma frequencies missed the measured ones by 13% in the median and were mostly too high, most of all in the magnets Fe and FeSn, at 1.7 and 2.6 times the measured."}, "notes": ["BoltzTraP2 interpolated the bands from 8394 irreducible k-points. The sums over the Fermi surface are at 300 K, without spin–orbit coupling. The plasma frequency is Drude's, unscreened. All electrons are taken to have one mean free path λ, which isn't calculated. Correlations that make electrons heavier are left out."], "values": {"plasma_frequency_eV": 6.55, "rms_fermi_velocity_1e5_m_per_s": 8.42, "resistivity_times_mean_free_path_1e-16_ohm_m2": 9.85, "lowest_plasma_frequency_eV": 6.53, "highest_plasma_frequency_eV": 6.56, "resistivity_times_mean_free_path_along_best_axis_1e-16_ohm_m2": 9.51, "resistivity_times_mean_free_path_along_worst_axis_1e-16_ohm_m2": 10.0}, "structure": {"cell": {"a": 4.198, "c": 10.365}, "sites": [["Pd", "2d", "1/3", "2/3", 0.0769], ["Pd", "2d", "1/3", "2/3", 0.3347], ["Cu", "1a", 0, 0, 0], ["Cu", "2c", 0, 0, 0.2371], ["Cu", "2d", "1/3", "2/3", 0.5886], ["Cu", "2d", "1/3", "2/3", 0.8247], ["Au", "1b", 0, 0, 0.5]], "relaxed_in": "r²SCAN", "starting_structure": "a calculated one from the Alexandria database"}, "ground_state": {"method": "r²SCAN", "program": "dft", "energy_above_hull_meV_per_atom": 43, "magnetic_order": "none"}, "notes_on_the_results": {"notes": ["The plasma frequency is 6.56 eV in the ab plane and 6.53 along c, with a root mean square of 6.55. On their own k-mesh, these sums have 0.31 states per eV and atom at the Fermi level.", "The resistivity times λ is 10.0 × 10⁻¹⁶ Ω m² in the ab plane and 9.51 along c, with a harmonic mean of 9.85."]}, "run_times": {"this_property": ["r²SCAN single point with band energies, 26 runs (12 atoms, 400 k-points): from 14 s (bands at 552 k-points) to 30 s (bands at 679 k-points) on 16 vCPUs, summing to 9.7 min.", "BoltzTraP2, band interpolation and Boltzmann transport, 5 runs (12 atoms): from 14 s (5 bands, 68 irreducible k-points) to 74 s (8 bands, 2,719 irreducible k-points) on 4 vCPUs (AMD EPYC), summing to 2.5 min.", "BoltzTraP2, band interpolation and Boltzmann transport (12 atoms, 8 bands, 8,394 irreducible k-points): 5.7 min on 32 vCPUs (Intel Xeon).", "Together these used 5.8 vCPU-hours."]}}